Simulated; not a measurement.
{"formula": "La2PdCu", "space_group": "Amm2", "property": "optical response and colour of a metal", "method": {"name": "r²SCAN", "program": "dft", "known_error": "In our tests on 21 metals, its reflectance near 633 nm missed the measured one by 4 percentage points in the median, but by 19 to 28 in copper, TiN and AuAl₂, and in an earlier test by 38 in VN."}, "notes": ["The spectrum is that of independent particles, without local fields or spin–orbit coupling. The free electrons' damping isn't calculated, but taken as 0.1 eV. The transitions between bands are smeared by 0.1 eV, and their lifetimes, which would smooth peaks and dips, are left out.", "A reflectance is a flat surface's at normal incidence, and the colour is that of its mirror reflection in daylight. They and ε are means over polarisations. The film is free-standing and has that mean ε, and the sunlight is AM1.5G. The sphere is far smaller than the wavelength, and a value for a range is a mean over photon energy. The dip is the lowest clear local minimum from 390 to 750 nm, and its place is only rough.", "r²SCAN puts the filled d bands of Cu too high, so any transitions from them begin too low, in a true metal by some tenths of an eV. r²SCAN misplaces the f levels of La, so the transitions from or to them are unreliable.", "The lowest plasmon is taken as the first energy at which ε₁ rises through zero with an ε₂ under 2, or under 5 if that zero is sharp. The strongest peak of energy loss can lie far higher. Over 8 eV ε₁ often grazes zero, so the plasmon can be many eV wide, and another zero could have counted. Its energy hasn't been tested against measurement."], "structure": {"cell": {"a": 4.638, "b": 3.982, "c": 11.05}, "sites": [["La", "2a", 0, 0, 0], ["La", "2b", 0.5, 0, 0.2704], ["Pd", "2a", 0, 0, 0.7096], ["Cu", "2b", 0.5, 0, 0.56]], "relaxed_in": "r²SCAN", "starting_structure": "a calculated one from the Open Quantum Materials Database"}, "values": {"unscreened_plasma_energy_of_free_electrons_eV": 3.9, "least_unscreened_plasma_energy_over_polarisations_eV": 3.46, "polarisation_of_plasmon_and_onset": "along a", "lowest_plasmon_eV": 11.09, "interband_onset_eV": null, "reflectance_percent": {"450 nm": 39, "550 nm": 52, "633 nm": 53, "650 nm": 54}, "permittivity_at_633_nm": {"ε1": -3.8, "ε2": 14}, "dip_in_reflectance": {"wavelength_nm": 460, "reflectance_percent": 38}, "interband_ε2": {"0.5 eV": 72, "0.75 eV": 45, "1 eV": 30, "1.25 eV": 23, "1.5 eV": 17, "2 eV": 13, "3 eV": 11, "5 eV": 6.7}, "plasmonic_quality_−ε1/ε2_at_633_nm": 0.27, "colour_CIELAB": {"L*": 76, "a*": -1, "b*": 12, "C*": 12}, "sunlight_absorbed_by_an_opaque_piece_percent": 41, "daylight_through_a_10_nm_film_percent": 36, "width_of_hyperbolic_range_eV": 0.0, "absorption_of_a_small_sphere_in_water_um2_per_um3": {"400 to 700 nm": 22, "700 to 1350 nm": 6.8}, "mean_interband_ε2_from_800_to_2500_nm": 34}, "ground_state": {"method": "r²SCAN", "program": "dft", "energy_above_hull_meV_per_atom": 16, "magnetic_order": "none"}, "notes_on_the_results": {"notes": ["The free electrons' plasma energy is 3.90 eV (4.3 along a, 3.9 along b and 3.5 along c). The plasmon is given for light polarised along a, where the crystal conducts best. That polarisation's ε₁ first rises through zero at 2.52 eV, but with an ε₂ of 8.9 that is too damped to count as a plasmon. The lowest zero that is sharp, or has little loss, is the plasmon at 11.09 eV.", "Up to 8 eV, the mean ε₂ of the transitions between bands has a local peak of 11 at 3.1 eV. For light polarised along a, the ε₂ of the transitions between bands is already over 1 at 0.3 eV, the lowest energy that is looked at, so no onset is given. A clear window, in which it stays under 1 just above the plasmon, is looked for only where the plasmon lies under 5 eV.", "At 633 nm, by axis, ε is −1.6 + 9.8i along a, −5.2 + 14i along b and −4.7 + 18i along c. Depending on the polarisation, it reflects 46% along a, 57% along b and 57% along c, a contrast of 12 points by the unrounded values.", "Between 0.5 and 5 eV, a small sphere of it in water absorbs with its most prominent peak at 2.50 eV, where its cross-section for each volume is 28 μm² per μm³ and ε is −1.8 + 8.8i for the polarisation that absorbs most. By 5 eV that cross-section has risen further, to 79. The sphere's plasmon needs ε₁ near −3.5 and a small ε₂.", "From 3.08 eV to 3.79 eV, ε₁ is negative for one polarisation and positive for another, and that is the widest of several such stretches. But to count as hyperbolic it has to be larger in size than ε₂ in both, and no such range is 0.05 eV wide. Within that stretch it comes nearest at 3.56 eV, where ε is 1.4 + 9.7i along a, −1.6 + 9.8i along b and −2.9 + 12i along c."]}, "run_times": {"this_property": ["r²SCAN single point with independent-particle optics (4 atoms, 576 k-points, 58 empty bands, k·p interpolation between the k-points): 8.2 min on 4 vCPUs (AMD EPYC)."]}}